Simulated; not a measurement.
{"formula": "Ta5Ge3", "space_group": "I4/mcm", "property": "relaxed structure and ground state", "method": {"name": "LAK", "program": "VASP 6.6.1", "in_general": "The crystal is relaxed with density functional theory in VASP, a plane-wave PAW code, using LAK, a meta-GGA functional, with spin. DFT starts from a learned potential's guess (PET-MAD or PET-OMat) where that lies near the starting structure, and from the starting structure too where the guess goes far. A few collinear magnetic orders are tried wherever a moment survives, and the relaxation keeps the starting symmetry unless such an order lowers it. All this is at 0 K, for perfectly ordered crystals, without zero-point energy, spin–orbit coupling, a Hubbard U or long-range dispersion forces. VASP gives the energies, forces and stresses, and our own optimiser moves the atoms and the cell, with the stress corrected for the finite cutoff."}, "structure": {"cell": {"a": 6.688, "c": 12.155}, "sites": [["Ta", "4c", 0, 0, 0], ["Ta", "16l", 0.1612, 0.6612, 0.1539], ["Ge", "4a", 0, 0, 0.25], ["Ge", "8h", 0.3645, 0.8645, 0]], "relaxed_in": "LAK", "starting_structure": "a calculated one from the Materials Project", "before_relaxation": {"space_group": "I4/mcm", "cell": {"a": 6.635, "c": 12.017}, "sites": [["Ta", "4c", 0, 0, 0], ["Ta", "16l", 0.1608, 0.6608, 0.1538], ["Ge", "4a", 0, 0, 0.25], ["Ge", "8h", 0.3641, 0.8641, 0]]}}, "values": {"volume_Å3_per_atom": 16.99, "density_g_per_cm3": 13.71, "formation_energy_eV_per_atom": -0.38, "band_gap_eV": 0.0, "magnetic_order": "none"}, "notes_on_the_results": {"notes": ["Relaxed Ta₅Ge₃: space group I4/mcm, 16 atoms in the primitive cell, 16.99 Å³ per atom, 13.71 g/cm³", "Neighbours: Ta1 has 6 Ge (4 at 2.60 and 2 at 3.04 Å) and 8 Ta at 3.13 Å. Ta2 has 5 Ge (1 at 2.68, 2 at 2.73 and 2 at 2.77 Å) and 10 Ta at 2.88 to 3.55 Å. Ge1 has 10 Ta (8 at 2.77 and 2 at 3.04 Å). Ge2 has 1 Ge at 2.56 Å and 8 Ta (2 at 2.60, 2 at 2.68 and 4 at 2.73 Å).", "Formation energy: −0.380 eV per atom, from bcc Ta (space group Im-3m) and Ge (space group Fd-3m).", "Magnetism: no moments survive from a start with parallel spins.", "Band gap (LAK): none, so it is a metal. The density of states at the Fermi level, averaged over about 0.1 eV, is 0.39 per eV per atom."]}, "run_times": {"this_calculation": ["VASP, LAK single point (16 atoms, 16 k-points, spin-polarised, light settings): 5.7 min on 4 vCPUs (Intel Xeon).", "VASP, LAK single point (16 atoms, 200 k-points): 6.0 min on 16 vCPUs (AMD EPYC).", "The learned potential PET-OMat, finite-difference Hessian to precondition DFT's relaxation, 2 runs (16 atoms): 11 to 13 s each on 4 vCPUs (AMD EPYC).", "VASP, LAK relaxation, 2 runs (16 atoms): 9.2 min (75 k-points, 4 steps) and 15 min (200 k-points, 3 steps) on 16 vCPUs (AMD EPYC).", "VASP, LAK single point, with its SCF unconverged, 2 runs (16 atoms, 5×5×5 k-mesh, spin-polarised, light settings): 2.4 to 2.5 h each on 4 vCPUs (Intel Xeon).", "VASP, check of an input that wasn't run, unfinished: 2 s on 4 vCPUs (Intel Xeon).", "VASP, LAK single point with band energies (16 atoms, 200 k-points, bands at 61 k-points): 13 min on 16 vCPUs (AMD EPYC).", "Together these used 32 vCPU-hours."]}}